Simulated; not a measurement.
{"formula": "Rb2HoTmS4", "space_group": "P2/m", "property": "relaxed structure and formation energy", "method": {"name": "r²SCAN+rVV10", "program": "our DFT code"}, "notes": ["A learned potential took the relaxation's first steps, and DFT finished it. No distortion of lower symmetry was looked for, except any that an order of spins or orbitals brings, so the crystal may be unstable against one.", "The hull is built from a list of measured and predicted phases of these elements, in the same method. Most of those were relaxed by a learned potential and then loosely by DFT, which in a few left the potential's cell as it was.", "A label such as Rb1 counts that element's sites, in the structure's order.", "The formation energy is relative to bcc Rb, hcp Ho (taken without spin, though weak 5d moments would lower that metal by about 20 meV per atom in r²SCAN with 4f frozen), hcp Tm (taken without spin, though weak 5d moments would lower that metal by about 25 meV per atom in r²SCAN with 4f frozen) and orthorhombic S₈.", "Our list of phases has no other structure of this formula, so none was compared.", "Ho and Tm are calculated as trivalent, with their 4f electrons held in the core, so those moments and levels are left out. Their PAW files are pslibrary's, regenerated with an added f projector that was set by agreement with VASP.", "Holding 4f in the core leaves false steps in formation energy from one lanthanide to the next. The energy above the hull mostly cancels these steps. A frozen 4f shell overstates the lanthanides' contraction. In our r²SCAN tests against measured cells, insulators' volumes were typically 2% too large with Pr or Nd and 1 to 2% too small with Dy to Tm, against 0.5% too large with Y, La or Lu. Tm's empty 4f level may really lie below the conduction band, and narrow the gap.", "The gap in r²SCAN+rVV10 is usually too narrow, unless a real 4f level lies inside it."], "structure": {"cell": {"a": 6.923, "b": 3.997, "c": 7.945, "beta": 106.88}, "sites": [["Rb", "1a", 0, 0, 0], ["Rb", "1e", 0.5, 0.5, 0], ["Ho", "1f", 0, 0.5, 0.5], ["Tm", "1g", 0.5, 0, 0.5], ["S", "2m", 0.2329, 0, 0.6925], ["S", "2n", 0.2714, 0.5, 0.3084]], "relaxed_in": "r²SCAN+rVV10", "before_relaxation": {"source": "a calculated one from the Alexandria database", "space_group": "P2/m", "cell": {"a": 7.005, "b": 4.045, "c": 8.024, "beta": 106.9}, "sites": [["Rb", "1a", 0, 0, 0], ["Rb", "1e", 0.5, 0.5, 0], ["Ho", "1f", 0, 0.5, 0.5], ["Tm", "1g", 0.5, 0, 0.5], ["S", "2m", 0.232, 0, 0.6907], ["S", "2n", 0.272, 0.5, 0.3101]]}}, "values": {"formation_energy_eV_per_atom": -2.183, "energy_above_hull_meV_per_atom": 0, "band_gap_eV": 2.62, "gap_is_direct": true, "least_direct_gap_eV": 2.62, "density_g_per_cm3": 5.0, "volume_Å3_per_atom": 26.3, "magnetic_order_without_4f_moments": "none", "dimensions_of_bonding": 3, "is_polar": false, "nearest_neighbours_Å": {"Tm–S": 2.72, "Ho–S": 2.74, "Rb–S": 3.28}, "neighbours": {"Rb1": "6 S (4 at 3.29 and 2 at 3.30 Å)", "Rb2": "6 S at 3.28 Å", "Ho": "6 S at 2.74 Å [HoS₆ octahedron, angles 86 to 94°]", "Tm": "6 S at 2.72 Å [TmS₆ octahedron, angles 86 to 94°]", "S1": "1 Tm at 2.72 Å, 2 Ho at 2.74 Å and 3 Rb (2 at 3.28 and 1 at 3.30 Å)", "S2": "2 Tm at 2.72 Å, 1 Ho at 2.74 Å and 3 Rb (1 at 3.28 and 2 at 3.29 Å)"}, "shortest_distances_of_other_pairs_Å": {"Rb–Rb": 4.0, "Ho–Ho": 4.0, "Tm–Tm": 4.0, "Ho–Tm": 4.0}, "lowest_mixture_of_other_formulas": [{"formula": "RbHoS2", "space_group": "R-3m", "share_of_atoms": 0.5, "formation_energy_eV_per_atom": -2.183, "structure_is_from": "the Materials Project"}, {"formula": "RbTmS2", "space_group": "R-3m", "share_of_atoms": 0.5, "formation_energy_eV_per_atom": -2.182, "structure_is_from": "the Materials Project"}], "energy_above_that_mixture_meV_per_atom": 0}, "notes_on_the_results": {"notes": ["Through its 6 S, Ho shares edges with 2 Ho and 4 Tm. Through its 6 S, Tm shares edges with 4 Ho and 2 Tm. That count leaves out Rb.", "No moments survive from a start with parallel spins.", "The band gap is direct, at Γ. The conduction bands are as low at the zone-boundary point k = (0.5, 0.5, −0.5), to within 0.01 eV. Here k is in the reciprocal axes of the conventional cell."], "on_the_method": {"known_error": "On compounds with a large volume per atom in our tests, it missed measured formation enthalpies by 0.06 eV per atom and volumes by 1.7% on average. Its competing phases and elements may have used any of our builds. Put on one zero, their energies agreed within 0.13 meV per atom in nine of ten, but about one magnetic run in fifty ended in another state."}}, "run_times": {"relaxation_and_ground_state": ["The learned potential PET-OMat, first guess at the structure, which DFT may not use (8 atoms): 8 s on 4 vCPUs (AMD EPYC).", "Our DFT code, r²SCAN+rVV10 single point, 2 runs (8 atoms): 12 s (48 k-points, spin-polarised) and 14 s (200 k-points) on 4 vCPUs (Intel Xeon).", "Our DFT code, r²SCAN+rVV10 relaxation (8 atoms, 48 k-points, 5 steps): 15 s on 4 vCPUs (Intel Xeon).", "Our DFT code, r²SCAN+rVV10 single point with band energies (8 atoms, 48 k-points, bands at 116 k-points): 6 s on 16 vCPUs (Intel Xeon).", "Our DFT code, r²SCAN+rVV10 single point with band energies (8 atoms, 48 k-points, bands at 10 k-points): 10 s on 4 vCPUs (Intel Xeon).", "Together these used 5.5 vCPU-minutes."]}}